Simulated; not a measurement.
{"series": "Binding of C₃H₄N₂, to give Ni(II) with n × imidazole, at a net charge of +2", "what_changes": "the number of ligands, n", "about": "These values are gathered from the members' own records, and the series may have further members that aren't given here. A pair of members is compared in the methods that have both. The methods disagree on it if two put it in opposite orders, each by more than any stated margin, and it's otherwise too close to tell if one is within that margin. Signs are counted likewise. A percentage is null where the mean size is within the margin. Agreement between methods doesn't show that they're right.", "quantities": [{"quantity": "log₁₀ K of binding, with 12 outer waters", "methods_and_checks": ["Single points in def2-TZVPD and SMD water, with any CCSD(T) in a local approximation (DLPNO) and near its basis limit, on B3LYP-D4's structures and vibrations of the lowest forms that a learned potential proposed, at 25 °C. Any CCSD(T) has ωB97M-V's outer waters. All methods share their arrangements, which scatter by about 6 kJ/mol a solute, so small differences between members may be chance. Against 553 binding constants that were measured, or follow from measured constants, ωB97M-V's values with 12 outer waters were 2.5 powers of ten off on average (50% of their mean size), with a mean error of +1.8. The other methods' average misses were: PBE0-D3(BJ) 3.3, r²SCAN-D4 2.9, CCSD(T) 2.5 (on 131). Between like-charged cases that differ only in the ion or the ligand, the 2741 changes were off by 67% of their measured mean size, and 92% of the 1754 of a power of ten or more had the right sign. Within one oxidation state, the 2708 changes were off by 67% of their measured mean size, and 92% of the 1736 of a power of ten or more had the right sign. The check of ωB97M-V, whose marks were 2 powers of ten, 50% and 85%, was missed."], "members": [{"member": "n = 1", "note": "[Ni(H₂O)₆]²⁺ + C₃H₄N₂ ⇌ [Ni(C₃H₄N₂)(H₂O)₅]²⁺ + H₂O.", "ωB97M-V": 5.4, "PBE0-D3(BJ)": 4.7, "r²SCAN-D4": 4.7}, {"member": "n = 2", "note": "[Ni(C₃H₄N₂)(H₂O)₅]²⁺ + C₃H₄N₂ ⇌ [Ni(C₃H₄N₂)₂(H₂O)₄]²⁺ + H₂O.", "ωB97M-V": 4.5, "PBE0-D3(BJ)": 4.8, "r²SCAN-D4": 4.4}, {"member": "n = 3", "note": "[Ni(C₃H₄N₂)₂(H₂O)₄]²⁺ + C₃H₄N₂ ⇌ [Ni(C₃H₄N₂)₃(H₂O)₃]²⁺ + H₂O.", "ωB97M-V": 2.5, "PBE0-D3(BJ)": 2.2, "r²SCAN-D4": 2.3}], "agreement": {"margin": 0.5, "all methods": {"on_each_member's_sign": {"agree": 3, "disagree": 0}, "on_each_pair's_order": {"agree": 2, "disagree": 0, "too_close_to_tell": 1}}, "PBE0-D3(BJ) against ωB97M-V": {"on_each_member's_sign": {"agree": 3, "disagree": 0}, "on_each_pair's_order": {"agree": 2, "disagree": 0, "too_close_to_tell": 1}, "mean_difference": -0.233, "mean_absolute_difference_as_percent_of_the_mean_size": 10.5, "mean_absolute_difference_in_changes_between_members_as_percent_of_their_mean_size": 34.5}, "r²SCAN-D4 against ωB97M-V": {"on_each_member's_sign": {"agree": 3, "disagree": 0}, "on_each_pair's_order": {"agree": 2, "disagree": 0, "too_close_to_tell": 1}, "mean_difference": -0.333, "mean_absolute_difference_as_percent_of_the_mean_size": 8.1, "mean_absolute_difference_in_changes_between_members_as_percent_of_their_mean_size": 20.7}}}, {"quantity": "log₁₀ K of binding, with no outer waters", "methods_and_checks": ["Single points in def2-TZVPD and SMD water, with any CCSD(T) in a local approximation (DLPNO) and near its basis limit, on B3LYP-D4's structures and vibrations of the lowest forms that a learned potential proposed, at 25 °C. Each species' form was chosen by ωB97M-V, allowing for outer waters, and so needn't be its lowest without them, or in another method. Against 553 binding constants that were measured, or follow from measured constants, ωB97M-V's values with no outer waters were 9.3 powers of ten off on average (185% of their mean size), with a mean error of +9.3. The other methods' average misses were: PBE0-D3(BJ) 10.0, r²SCAN-D4 10.1, LC-ωPBE-D3(BJ) 10.4, CCSD(T) 9.1 (on 188). Between like-charged cases that differ only in the ion or the ligand, the 2741 changes were off by 121% of their measured mean size, and 93% of the 1754 of a power of ten or more had the right sign. Within one oxidation state, the 2708 changes were off by 120% of their measured mean size, and 93% of the 1736 of a power of ten or more had the right sign. The check of ωB97M-V, whose marks were 2 powers of ten, 50% and 85%, was missed."], "members": [{"member": "n = 1", "note": "[Ni(H₂O)₆]²⁺ + C₃H₄N₂ ⇌ [Ni(C₃H₄N₂)(H₂O)₅]²⁺ + H₂O.", "ωB97M-V": 5.5, "PBE0-D3(BJ)": 6.1, "r²SCAN-D4": 5.8, "LC-ωPBE-D3(BJ)": 7.0}, {"member": "n = 2", "note": "[Ni(C₃H₄N₂)(H₂O)₅]²⁺ + C₃H₄N₂ ⇌ [Ni(C₃H₄N₂)₂(H₂O)₄]²⁺ + H₂O.", "ωB97M-V": 3.2, "PBE0-D3(BJ)": 3.5, "r²SCAN-D4": 3.3, "LC-ωPBE-D3(BJ)": 4.5}, {"member": "n = 3", "note": "[Ni(C₃H₄N₂)₂(H₂O)₄]²⁺ + C₃H₄N₂ ⇌ [Ni(C₃H₄N₂)₃(H₂O)₃]²⁺ + H₂O.", "ωB97M-V": 2.2, "PBE0-D3(BJ)": 2.1, "r²SCAN-D4": 1.9, "LC-ωPBE-D3(BJ)": 2.9}], "agreement": {"margin": 0.5, "all methods": {"on_each_member's_sign": {"agree": 3, "disagree": 0}, "on_each_pair's_order": {"agree": 3, "disagree": 0}}, "PBE0-D3(BJ) against ωB97M-V": {"on_each_member's_sign": {"agree": 3, "disagree": 0}, "on_each_pair's_order": {"agree": 3, "disagree": 0}, "mean_difference": 0.267, "mean_absolute_difference_as_percent_of_the_mean_size": 9.2, "mean_absolute_difference_in_changes_between_members_as_percent_of_their_mean_size": 21.2}, "r²SCAN-D4 against ωB97M-V": {"on_each_member's_sign": {"agree": 3, "disagree": 0}, "on_each_pair's_order": {"agree": 3, "disagree": 0}, "mean_difference": 0.0333, "mean_absolute_difference_as_percent_of_the_mean_size": 6.4, "mean_absolute_difference_in_changes_between_members_as_percent_of_their_mean_size": 18.2}, "LC-ωPBE-D3(BJ) against ωB97M-V": {"on_each_member's_sign": {"agree": 3, "disagree": 0}, "on_each_pair's_order": {"agree": 3, "disagree": 0}, "mean_difference": 1.17, "mean_absolute_difference_as_percent_of_the_mean_size": 32.1, "mean_absolute_difference_in_changes_between_members_as_percent_of_their_mean_size": 24.2}}}, {"quantity": "the product's shortest bond from the centre to that ligand, in Å", "methods_and_checks": ["B3LYP-D4 in C-PCM water, with no outer waters. Each species' form was chosen by ωB97M-V, allowing for outer waters, and so needn't be its lowest without them, or in another method."], "members": [{"member": "n = 1", "note": "In [Ni(C₃H₄N₂)(H₂O)₅]²⁺.", "B3LYP-D4": 2.034}, {"member": "n = 2", "note": "In [Ni(C₃H₄N₂)₂(H₂O)₄]²⁺.", "B3LYP-D4": 2.044}, {"member": "n = 3", "note": "In [Ni(C₃H₄N₂)₃(H₂O)₃]²⁺.", "B3LYP-D4": 2.061}]}]}